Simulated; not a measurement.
{"series": "recombinative desorption, as the site changes (reaction: H* + H* → H₂(g); crystal: Si₀.₇₅Ge₀.₂₅; face: (001)-2×1; cover of the other sites: H; strain: that of growth on Si)", "what_changes": "the site", "about": "These values are gathered from the members' own records, and the series may have further members that aren't given here. A pair of members is compared in the methods that have both. The methods disagree on it if two put it in opposite orders, each by more than any stated margin, and it's otherwise too close to tell if one is within that margin. Signs are counted likewise. A percentage is null where the mean size is within the margin. Agreement between methods doesn't show that they're right.", "quantities": [{"quantity": "the barrier from the lowest earlier minimum on the surface to the saddle, in eV", "methods_and_checks": [{"for": ["at neighbouring atoms of two dimers in one row (Si–H and Si–H)"], "about": "Plane-wave PAW DFT on slabs in the DFT code, with no zero-point terms. A learned potential proposed the structures, r²SCAN+rVV10 converged them, and any other method is a single point on those. This sort of step missed our check against measurements. Against 6 measured barriers to the desorption of H₂ from Si, Ge and diamond, and of HCl and HBr from Ge, with zero-point terms added and the lowest of our mechanisms for each, r²SCAN+rVV10 was off by 0.33 eV on average (15% of their mean size), and too high in 4. On the same structures the error was 0.34 eV (15%) in HSE06-D3(BJ), 0.43 eV (19%) in rev-vdW-DF2, 0.49 eV (21%) in RPBE. Of 8 differences over 0.3 eV between those cases, r²SCAN+rVV10 had the right sign in 8, and was off by 0.63 eV (39%) on average. Most of the references rest on desorption peaks with an assumed prefactor, and are uncertain by about 15%. The largest misses, on diamond, are each for one mechanism. RPBE has no dispersion term, so can put a state that dispersion binds, as it does a large adsorbed molecule, far too high. The methods' agreement is therefore also counted without it."}, {"for": ["at the two atoms of one dimer (Si–H and Si–H)"], "about": "Plane-wave PAW DFT on slabs in the DFT code, with no zero-point terms. A learned potential proposed the structures, r²SCAN+rVV10 converged them, and any other method is a single point on those. This sort of step missed our check against measurements. Against 6 measured barriers to the desorption of H₂ from Si, Ge and diamond, and of HCl and HBr from Ge, with zero-point terms added and the lowest of our mechanisms for each, r²SCAN+rVV10 was off by 0.33 eV on average (15% of their mean size), and too high in 4. On the same structures the error was 0.34 eV (15%) in HSE06-D3(BJ), 0.43 eV (19%) in rev-vdW-DF2, 0.49 eV (21%) in RPBE. Of 8 differences over 0.3 eV between those cases, r²SCAN+rVV10 had the right sign in 8, and was off by 0.63 eV (39%) on average. Most of the references rest on desorption peaks with an assumed prefactor, and are uncertain by about 15%. The largest misses, on diamond, are each for one mechanism. RPBE has no dispersion term, so can put a state that dispersion binds, as it does a large adsorbed molecule, far too high. The methods' agreement is therefore also counted without it. A value “on a cluster” is a hybrid's on the slab, corrected to the named method on a cluster that is cut from it, and so isn't independent of that hybrid's."}], "members": [{"member": "at neighbouring atoms of two dimers in one row (Si–H and Si–H)", "r²SCAN+rVV10": 2.35, "HSE06-D3(BJ)": 2.32, "rev-vdW-DF2": 2.1, "RPBE": 2.14, "ωB97M-V": 2.83}, {"member": "at the two atoms of one dimer (Si–H and Si–H)", "r²SCAN+rVV10": 2.68, "CCSD(T) on a cluster": 2.93, "HSE06-D3(BJ)": 2.64, "rev-vdW-DF2": 2.5, "RPBE": 2.52, "ωB97M-V": 2.92}], "agreement": {"margin": 0.03, "all methods but RPBE and CCSD(T) on a cluster": {"on_each_member's_sign": {"agree": 2, "disagree": 0}, "on_each_pair's_order": {"agree": 1, "disagree": 0}}, "all methods": {"on_each_member's_sign": {"agree": 2, "disagree": 0}, "on_each_pair's_order": {"agree": 1, "disagree": 0}}, "HSE06-D3(BJ) against r²SCAN+rVV10": {"on_each_member's_sign": {"agree": 2, "disagree": 0}, "on_each_pair's_order": {"agree": 1, "disagree": 0}, "mean_difference": -0.035, "mean_absolute_difference_as_percent_of_the_mean_size": 1.4, "mean_absolute_difference_in_changes_between_members_as_percent_of_their_mean_size": 3.0}, "rev-vdW-DF2 against r²SCAN+rVV10": {"on_each_member's_sign": {"agree": 2, "disagree": 0}, "on_each_pair's_order": {"agree": 1, "disagree": 0}, "mean_difference": -0.215, "mean_absolute_difference_as_percent_of_the_mean_size": 8.5, "mean_absolute_difference_in_changes_between_members_as_percent_of_their_mean_size": 21.2}, "ωB97M-V against r²SCAN+rVV10": {"on_each_member's_sign": {"agree": 2, "disagree": 0}, "on_each_pair's_order": {"agree": 1, "disagree": 0}, "mean_difference": 0.36, "mean_absolute_difference_as_percent_of_the_mean_size": 14.3, "mean_absolute_difference_in_changes_between_members_as_percent_of_their_mean_size": 72.7}, "RPBE against r²SCAN+rVV10": {"on_each_member's_sign": {"agree": 2, "disagree": 0}, "on_each_pair's_order": {"agree": 1, "disagree": 0}, "mean_difference": -0.185, "mean_absolute_difference_as_percent_of_the_mean_size": 7.4, "mean_absolute_difference_in_changes_between_members_as_percent_of_their_mean_size": 15.2}}}, {"quantity": "the largest rise on the whole way from the reactants to the products, any desorption included, in eV", "methods_and_checks": [{"for": ["at neighbouring atoms of two dimers in one row (Si–H and Si–H)"], "about": "Plane-wave PAW DFT on slabs in the DFT code, with no zero-point terms. A learned potential proposed the structures, r²SCAN+rVV10 converged them, and any other method is a single point on those. This sort of step missed our check against measurements. Against 6 measured barriers to the desorption of H₂ from Si, Ge and diamond, and of HCl and HBr from Ge, with zero-point terms added and the lowest of our mechanisms for each, r²SCAN+rVV10 was off by 0.33 eV on average (15% of their mean size), and too high in 4. On the same structures the error was 0.34 eV (15%) in HSE06-D3(BJ), 0.43 eV (19%) in rev-vdW-DF2, 0.49 eV (21%) in RPBE. Of 8 differences over 0.3 eV between those cases, r²SCAN+rVV10 had the right sign in 8, and was off by 0.63 eV (39%) on average. Most of the references rest on desorption peaks with an assumed prefactor, and are uncertain by about 15%. The largest misses, on diamond, are each for one mechanism. RPBE has no dispersion term, so can put a state that dispersion binds, as it does a large adsorbed molecule, far too high. The methods' agreement is therefore also counted without it."}, {"for": ["at the two atoms of one dimer (Si–H and Si–H)"], "about": "Plane-wave PAW DFT on slabs in the DFT code, with no zero-point terms. A learned potential proposed the structures, r²SCAN+rVV10 converged them, and any other method is a single point on those. This sort of step missed our check against measurements. Against 6 measured barriers to the desorption of H₂ from Si, Ge and diamond, and of HCl and HBr from Ge, with zero-point terms added and the lowest of our mechanisms for each, r²SCAN+rVV10 was off by 0.33 eV on average (15% of their mean size), and too high in 4. On the same structures the error was 0.34 eV (15%) in HSE06-D3(BJ), 0.43 eV (19%) in rev-vdW-DF2, 0.49 eV (21%) in RPBE. Of 8 differences over 0.3 eV between those cases, r²SCAN+rVV10 had the right sign in 8, and was off by 0.63 eV (39%) on average. Most of the references rest on desorption peaks with an assumed prefactor, and are uncertain by about 15%. The largest misses, on diamond, are each for one mechanism. RPBE has no dispersion term, so can put a state that dispersion binds, as it does a large adsorbed molecule, far too high. The methods' agreement is therefore also counted without it. A value “on a cluster” is a hybrid's on the slab, corrected to the named method on a cluster that is cut from it, and so isn't independent of that hybrid's."}], "members": [{"member": "at neighbouring atoms of two dimers in one row (Si–H and Si–H)", "r²SCAN+rVV10": 2.35, "HSE06-D3(BJ)": 2.37, "rev-vdW-DF2": 2.27, "RPBE": 2.14, "ωB97M-V": 2.83}, {"member": "at the two atoms of one dimer (Si–H and Si–H)", "r²SCAN+rVV10": 2.68, "CCSD(T) on a cluster": 2.93, "HSE06-D3(BJ)": 2.64, "rev-vdW-DF2": 2.5, "RPBE": 2.52, "ωB97M-V": 2.92}], "agreement": {"margin": 0.03, "all methods but RPBE and CCSD(T) on a cluster": {"on_each_member's_sign": {"agree": 2, "disagree": 0}, "on_each_pair's_order": {"agree": 1, "disagree": 0}}, "all methods": {"on_each_member's_sign": {"agree": 2, "disagree": 0}, "on_each_pair's_order": {"agree": 1, "disagree": 0}}, "HSE06-D3(BJ) against r²SCAN+rVV10": {"on_each_member's_sign": {"agree": 2, "disagree": 0}, "on_each_pair's_order": {"agree": 1, "disagree": 0}, "mean_difference": -0.01, "mean_absolute_difference_as_percent_of_the_mean_size": 1.2, "mean_absolute_difference_in_changes_between_members_as_percent_of_their_mean_size": 18.2}, "rev-vdW-DF2 against r²SCAN+rVV10": {"on_each_member's_sign": {"agree": 2, "disagree": 0}, "on_each_pair's_order": {"agree": 1, "disagree": 0}, "mean_difference": -0.13, "mean_absolute_difference_as_percent_of_the_mean_size": 5.2, "mean_absolute_difference_in_changes_between_members_as_percent_of_their_mean_size": 30.3}, "ωB97M-V against r²SCAN+rVV10": {"on_each_member's_sign": {"agree": 2, "disagree": 0}, "on_each_pair's_order": {"agree": 1, "disagree": 0}, "mean_difference": 0.36, "mean_absolute_difference_as_percent_of_the_mean_size": 14.3, "mean_absolute_difference_in_changes_between_members_as_percent_of_their_mean_size": 72.7}, "RPBE against r²SCAN+rVV10": {"on_each_member's_sign": {"agree": 2, "disagree": 0}, "on_each_pair's_order": {"agree": 1, "disagree": 0}, "mean_difference": -0.185, "mean_absolute_difference_as_percent_of_the_mean_size": 7.4, "mean_absolute_difference_in_changes_between_members_as_percent_of_their_mean_size": 15.2}}}, {"quantity": "the reaction energy, in eV", "methods_and_checks": [{"for": ["at neighbouring atoms of two dimers in one row (Si–H and Si–H)"], "about": "Plane-wave PAW DFT on slabs in the DFT code, with no zero-point terms. A learned potential proposed the structures, r²SCAN+rVV10 converged them, and any other method is a single point on those. This sort of step missed our check against measurements. Against 6 measured barriers to the desorption of H₂ from Si, Ge and diamond, and of HCl and HBr from Ge, with zero-point terms added and the lowest of our mechanisms for each, r²SCAN+rVV10 was off by 0.33 eV on average (15% of their mean size), and too high in 4. On the same structures the error was 0.34 eV (15%) in HSE06-D3(BJ), 0.43 eV (19%) in rev-vdW-DF2, 0.49 eV (21%) in RPBE. Of 8 differences over 0.3 eV between those cases, r²SCAN+rVV10 had the right sign in 8, and was off by 0.63 eV (39%) on average. Most of the references rest on desorption peaks with an assumed prefactor, and are uncertain by about 15%. The largest misses, on diamond, are each for one mechanism. RPBE has no dispersion term, so can put a state that dispersion binds, as it does a large adsorbed molecule, far too high. The methods' agreement is therefore also counted without it."}, {"for": ["at the two atoms of one dimer (Si–H and Si–H)"], "about": "Plane-wave PAW DFT on slabs in the DFT code, with no zero-point terms. A learned potential proposed the structures, r²SCAN+rVV10 converged them, and any other method is a single point on those. This sort of step missed our check against measurements. Against 6 measured barriers to the desorption of H₂ from Si, Ge and diamond, and of HCl and HBr from Ge, with zero-point terms added and the lowest of our mechanisms for each, r²SCAN+rVV10 was off by 0.33 eV on average (15% of their mean size), and too high in 4. On the same structures the error was 0.34 eV (15%) in HSE06-D3(BJ), 0.43 eV (19%) in rev-vdW-DF2, 0.49 eV (21%) in RPBE. Of 8 differences over 0.3 eV between those cases, r²SCAN+rVV10 had the right sign in 8, and was off by 0.63 eV (39%) on average. Most of the references rest on desorption peaks with an assumed prefactor, and are uncertain by about 15%. The largest misses, on diamond, are each for one mechanism. RPBE has no dispersion term, so can put a state that dispersion binds, as it does a large adsorbed molecule, far too high. The methods' agreement is therefore also counted without it. A value “on a cluster” is a hybrid's on the slab, corrected to the named method on a cluster that is cut from it, and so isn't independent of that hybrid's."}], "members": [{"member": "at neighbouring atoms of two dimers in one row (Si–H and Si–H)", "r²SCAN+rVV10": 2.34, "HSE06-D3(BJ)": 2.37, "rev-vdW-DF2": 2.27, "RPBE": 2.12, "ωB97M-V": 2.75}, {"member": "at the two atoms of one dimer (Si–H and Si–H)", "r²SCAN+rVV10": 2.18, "CCSD(T) on a cluster": 2.23, "HSE06-D3(BJ)": 2.16, "rev-vdW-DF2": 1.91, "RPBE": 1.79, "ωB97M-V": 2.34}], "agreement": {"margin": 0.03, "all methods but RPBE and CCSD(T) on a cluster": {"on_each_member's_sign": {"agree": 2, "disagree": 0}, "on_each_pair's_order": {"agree": 1, "disagree": 0}}, "all methods": {"on_each_member's_sign": {"agree": 2, "disagree": 0}, "on_each_pair's_order": {"agree": 1, "disagree": 0}}, "HSE06-D3(BJ) against r²SCAN+rVV10": {"on_each_member's_sign": {"agree": 2, "disagree": 0}, "on_each_pair's_order": {"agree": 1, "disagree": 0}, "mean_difference": 0.005, "mean_absolute_difference_as_percent_of_the_mean_size": 1.1, "mean_absolute_difference_in_changes_between_members_as_percent_of_their_mean_size": 31.3}, "rev-vdW-DF2 against r²SCAN+rVV10": {"on_each_member's_sign": {"agree": 2, "disagree": 0}, "on_each_pair's_order": {"agree": 1, "disagree": 0}, "mean_difference": -0.17, "mean_absolute_difference_as_percent_of_the_mean_size": 7.5, "mean_absolute_difference_in_changes_between_members_as_percent_of_their_mean_size": 125.0}, "ωB97M-V against r²SCAN+rVV10": {"on_each_member's_sign": {"agree": 2, "disagree": 0}, "on_each_pair's_order": {"agree": 1, "disagree": 0}, "mean_difference": 0.285, "mean_absolute_difference_as_percent_of_the_mean_size": 12.6, "mean_absolute_difference_in_changes_between_members_as_percent_of_their_mean_size": 156.3}, "RPBE against r²SCAN+rVV10": {"on_each_member's_sign": {"agree": 2, "disagree": 0}, "on_each_pair's_order": {"agree": 1, "disagree": 0}, "mean_difference": -0.305, "mean_absolute_difference_as_percent_of_the_mean_size": 13.5, "mean_absolute_difference_in_changes_between_members_as_percent_of_their_mean_size": 106.3}}}]}